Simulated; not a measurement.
{"formula": "Ag2MnF8", "space_group": "C2/m", "property": "band gap", "method": {"name": "HSE06, without phonons or spin–orbit coupling", "program": "dft", "known_error": "In our tests on 44 magnetic insulators of 3d metals, HSE06 missed the measured gap, mostly an edge of absorption, by 0.7 eV on average, and was usually too wide."}, "notes": ["Whether the gap is direct is judged in the zone of the magnetic cell, which is twice as large as the crystal's primitive cell and folds its bands.", "The remaining notes are on the crystal's structure and ground state.", "r²SCAN+U can choose the wrong magnetic order, or give one to a crystal that really has none."], "values": {"band_gap_eV": 2.49, "gap_type": "indirect", "least_direct_gap_eV": 2.55, "sizes_of_the_largest_moments_within_atomic_spheres_μB": {"Mn": 2.54, "Ag": 0.6, "F": 0.16}}, "structure": {"cell": {"a": 8.875, "b": 7.045, "c": 4.638, "beta": 94.54}, "sites": [["Ag", "4i", 0.359, 0, 0.7399], ["Mn", "2a", 0, 0, 0], ["F", "4i", 0.1242, 0, 0.7036], ["F", "4i", 0.412, 0, 0.2536], ["F", "8j", 0.1194, 0.1798, 0.1784]], "relaxed_in": "r²SCAN+U (U = 1.7 eV on Mn)", "starting_structure": "a calculated one from the Alexandria database"}, "ground_state": {"method": "r²SCAN+U", "program": "dft", "energy_above_hull_meV_per_atom": 39, "band_gap_eV": 0.77, "magnetic_order": "antiferromagnetic"}, "run_times": {"this_property": ["HSE06 single point with band energies (22 atoms, 3×3×3 k-mesh, bands at 8 k-points, spin-polarised): 67 s on 16 vCPUs (AMD EPYC)."]}}